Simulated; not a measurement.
{"formula": "CaAgCoCl5", "space_group": "C2/c", "property": "magnetic ground state among collinear orders", "method": {"name": "r²SCAN+U+rVV10 (U = 2.3 eV on Co)", "program": "dft", "known_error": "On oxides and halides with a U in our tests, it told rightly whether a magnet has a net moment or is an antiferromagnet in 158 of 184, missed measured ordered moments by 0.3 μB on average, and gave an order to 10 of 11 that really have none. Its competing phases and elements may have used any of our builds. Put on one zero, their energies agreed within 0.13 meV per atom in nine of ten, but about one magnetic run in fifty ended in another state."}, "notes": ["The moments are spins alone, and a site's is that within a sphere whose radius is about 0.4 of its atom's shortest bond.", "A label such as Cl2 counts that element's sites, in the structure's order.", "In our tests on five chlorides and bromides, the gap in r²SCAN with a U was up to 1.5 eV too narrow."], "caution": "Some of these results are doubtful; see the notes after them.", "structure": {"cell": {"a": 8.772, "b": 10.91, "c": 9.489, "beta": 114.97}, "sites": [["Ag", "4e", 0, 0.3507, 0.25], ["Ca", "4a", 0, 0, 0], ["Co", "4e", 0, 0.6711, 0.25], ["Cl", "4e", 0, 0.1151, 0.25], ["Cl", "8f", 0.1442, 0.2078, 0.6559], ["Cl", "8f", 0.1655, 0.4592, 0.9418]], "relaxed_in": "r²SCAN+U+rVV10 (U = 2.3 eV on Co)", "starting_structure": "a calculated one from the Alexandria database"}, "values": {"magnetic_order": "antiferromagnetic", "kind_of_order_is_decided_in_this_method": false, "net_moment_μB_per_formula_unit": 0.0, "site_moments_μB": {"Co": [2.58, -2.58], "Cl2": [0.04, -0.04], "Cl3": [0.04, -0.04]}, "list_of_orders": [{"order": "the ground state's order (spins opposed in none of the Co–Co pairs at 5.21 Å and all at 6.04 Å)", "energy_meV_per_magnetic_atom": -0.4}, {"order": "spins opposed in half of the Co–Co pairs at 5.21 Å and half at 6.04 Å", "energy_meV_per_magnetic_atom": -0.4}, {"order": "spins opposed in all of the Co–Co pairs at 5.21 Å and none at 6.04 Å", "energy_meV_per_magnetic_atom": -0.4}, {"order": "spins opposed in half of the Co–Co pairs at 5.21 Å and none at 6.04 Å", "energy_meV_per_magnetic_atom": -0.3}, {"order": "parallel spins", "energy_meV_per_magnetic_atom": 0}]}, "ground_state": {"method": "r²SCAN+U+rVV10", "program": "dft", "energy_above_hull_meV_per_atom": 81}, "notes_on_the_results": {"notes": ["By their coarse meshes of k-points, the list's energies can be several meV off.", "The lowest orders that were compared lie within 1 meV per magnetic atom of each other, so in this method the crystal would order only below about 10 K, if at all, unless other pairs of spins couple more strongly.", "The magnetic order is undecided, since the lowest states are too close to rank with confidence. One of them has a net moment of 3.0 μB per formula unit, and the values are for another. Spins are parallel out to 5.21 Å, and opposed in all of the Co–Co pairs at 6.04 Å and in all at 7.00 Å. The spins form alternating (1 0 −1) layers, 3.8 Å apart.", "This is the lowest state found from 16 collinear starts. The list's distances and energies, per Co, are from rougher runs with fewer k-points, on the structure relaxed from parallel spins. With the full k-points, and relaxed only where that promised a gain, this state lies 0.4 meV per Co below parallel spins. Relaxing this order promised next to no gain, so its structure is the one to which the parallel start relaxed. The gap depends on the order: in r²SCAN+U+rVV10 and on the same k-points, another state, with a net moment of 3.0 μB per formula unit, has a gap that is 0.06 eV narrower. The list leaves out further states, from −0.3 up.", "The electrons with a U may settle in several states, and this is the lowest that a search found in this cell."]}}